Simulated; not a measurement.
{"formula": "Ra2PuO2(PO4)2", "space_group": "C2/m", "property": "effective masses", "method": {"name": "r²SCAN without spin–orbit coupling or phonons, as the bare bands' conductivity masses, averaged over each edge's carriers at 300 K", "program": "The DFT code and BoltzTraP2 26.3.1"}, "notes": ["A carrier's mass is the harmonic mean over directions.", "The distance to the next band is the least at one k-point, among the states within 0.1 eV of the edge.", "A density-of-states mass is that of one band with both spins which would hold as many carriers.", "The moments are held in their order, which a real crystal may have lost at 300 K. Another order, even of nearly the same energy, can halve or double a heavy mass.", "Values are capped at 50 mₑ. A heavier mass is only rough, and the interpolation's noise can make it far too light.", "In reality an actinide's 5f bands are much changed by spin–orbit coupling and by correlation, which are left out, so the figures for any edge that is made of them are only a rough guide.", "Coordinates of k are in the reciprocal axes of the conventional cell.", "The remaining notes are on the crystal's structure and ground state.", "Nearly all the compounds of Ra from which the hull is built are copies of like elements' compounds, so a missing competing phase is likelier than usual.", "A partly filled 5f shell has several states in r²SCAN, and a calculation can end in one that is up to 0.1 eV per atom above the lowest, with another gap and another ranking of the magnetic orders.", "r²SCAN puts the filled 5f levels of plutonium too high and the empty ones too low, so the real gap may be much wider than r²SCAN's, as it was by 1.5 to 2 eV in our tests of three dioxides.", "With spin–orbit coupling a gap in r²SCAN is usually too narrow, so it needn't be nearer the real one than the gap without.", "r²SCAN can choose the wrong magnetic order, or give one to a crystal that really has none."], "caution": "Some of these results are doubtful; see the notes after them.", "structure": {"cell": {"a": 12.747, "b": 5.532, "c": 7.167, "beta": 102.33}, "sites": [["Ra", "4i", 0.335, 0, 0.2926], ["Pu", "2a", 0, 0, 0], ["P", "4i", 0.3557, 0, 0.781], ["O", "4i", 0.0234, 0, 0.7676], ["O", "4i", 0.2464, 0, 0.6435], ["O", "4i", 0.4476, 0, 0.6774], ["O", "8j", 0.1365, 0.2761, 0.0825]], "relaxed_in": "r²SCAN", "starting_structure": "a guess, made by putting other elements into another crystal's structure, with its cell estimated from like compounds, by learned potentials and a fit to DFT's volumes"}, "values": {"electron_mass_mₑ": 7.8, "electron_masses_by_direction_mₑ": {"along b": 2.6, "at 3° from the normal to the ab plane": "over 50", "at 3° from a": "over 50"}, "electron_density_of_states_mass_mₑ": 9.9, "effective_density_of_conduction_states_at_300_K_per_cm3": 7.8e+20, "conduction_bottom_at": "zone-boundary point k = (0.5, 0.5, −0.5)", "distance_to_the_next_conduction_band_of_its_spin_eV": 0.09, "distance_to_the_conduction_bottom_of_the_other_spin_eV": 0.33, "hole_mass_mₑ": 11, "hole_masses_by_direction_mₑ": {"along b": 6.6, "at 27° from the normal to the ab plane": 10, "along [10−1]": "over 50"}, "hole_density_of_states_mass_mₑ": 7.6, "effective_density_of_valence_states_at_300_K_per_cm3": 5.3e+20, "valence_top_at": "Γ", "distance_to_the_next_valence_band_of_its_spin_eV": 0.1, "distance_to_the_valence_top_of_the_other_spin_eV": 0.15}, "ground_state": {"method": "r²SCAN", "program": "dft", "energy_above_hull_meV_per_atom": 0, "magnetic_order": "ferromagnetic", "kind_of_order_is_decided_in_this_method": false}, "notes_on_the_results": {"notes": ["Electrons, whose edge lies at the zone-boundary point k = (0.5, 0.5, −0.5): 2.60 mₑ along b, 3800 at 3° from the normal to the ab plane and over 12000 at 3° from a, with a harmonic mean of 7.78. Their density-of-states mass, that of one band with both spins which would hold as many carriers as all their valleys do, is 9.91 mₑ. At the edge's own wavevector, the next band of its spin lies 0.24 eV higher. Among the states within 0.1 eV of the edge, that vertical distance falls to about 0.09 eV. The other spin's edge lies about 0.33 eV higher.", "Holes, whose edge lies at Γ: 6.56 mₑ along b, 10.0 at 27° from the normal to the ab plane and 63 along [10−1], with a harmonic mean of 11.2. Their density-of-states mass, that of one band with both spins which would hold as many carriers as all their valleys do, is 7.59 mₑ. At the edge's own wavevector, the next band of its spin lies 0.24 eV lower. Among the states within 0.1 eV of the edge, that vertical distance falls to about 0.10 eV. The other spin's edge lies about 0.15 eV lower.", "HSE06 puts the valence top at zone-boundary point k = (0.5, 0.5, −0.5), so the holes' masses may differ from these.", "The gap of these bands, 1.64 eV, is well under HSE06's, 3.05, so their edges may be other states than the real ones, or have other shapes.", "The remaining notes are on the crystal's structure and ground state.", "The ground state's moments on plutonium are the spins alone, without the orbital moments that spin–orbit coupling brings. The real moments on plutonium, and their order, may be quite different, or they may vanish.", "The magnetic order is undecided, since the lowest states are too close to rank with confidence."], "on_the_method": {"known_error": "We have no test on magnets or on bands as narrow as its electrons' and holes', whose masses depend strongly on the functional, and whose real carriers often hop as small polarons."}}, "run_times": {"this_property": ["r²SCAN single point with band energies, 5 runs (15 atoms, 240 k-points, spin-polarised): from 41 s (bands at 2 k-points) to 1.7 min (bands at 320 k-points) on 16 vCPUs (Intel Xeon), summing to 6.4 min.", "BoltzTraP2, band interpolation and Boltzmann transport (15 atoms, 14 bands, 332 irreducible k-points): 9 s on 4 vCPUs (AMD EPYC).", "Together these used 1.7 vCPU-hours."]}}